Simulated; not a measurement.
{"material": "Os(0001) on TiC(001) (rock salt structure)", "family": "metal films on conducting carbides and nitrides", "design": {"metal": "Os(0001)", "substrate": "TiC(001)"}, "interface": "Os(0001) on TiC(001) (rock salt structure)", "metal_structure": "hcp", "model": "A clean film on a clean face, at 0 K. It is strained to a common cell with at least six of its atoms to a layer, and never to a smaller one or a multiple of that, even where the two lattices match, so it usually meets the face at many different sites. The work of adhesion is the work to part them, or twice the metal's surface energy if that is less. The contact angle follows from it by the Young–Dupré equation.", "method": "r²SCAN+rVV10 with PAW at 450 eV, in the DFT code. The learned potential PET-MAD searched for the face's reconstruction and the film's placing, and DFT relaxed the lowest that it found, with the ceramic's lower half held and the film's outer layers rigid. There is no dipole correction. Each material's crystal and surface energy, and an insulator's band edges, were calculated once beforehand, and aren't among this design's timed runs.", "check_against_measurements": {"summary": "The work of adhesion was compared with published wetting, mostly read at second hand (Samsonov 1980, Xiao 1996, Nicholas 1998, Frage 2002, and others). Nearly all is of liquid drops, whose works were divided by 0.78, the median ratio of the liquids' measured tensions to the calculated surface energies. Only six pairs on these crystals were scored, too few for a verdict. Changes between Ag, Cu, Co and Ni on TiN were 0.89 J/m² off, against 1.68 for predicting none. The one change of substrate was 2.7 J/m² off, against a single doubtful angle for Co on ZrN, so the least change is supported only for a change of metal. On TiN and TiC, Ag, Cu, Co and Sn came out 0.5 to 1.2 J/m² too high. Pairs that reacted in the laboratory or were disputed were left out, though some are allowed here, such as Co on TiC. The angle was not scored, and the height is unchecked. Those six are all on the rock salt structure. Two that were found later, Cu on Mo₂C and Ag on Ti₂SnC, were missed by 0.1 and 0.2 J/m². The second was calculated to wet fully, so its value is just twice silver's surface energy. The other structures are unchecked, as are films of Sb, Bi and compounds.", "properties": {"work of adhesion": {"bar": "missed, with an error in a change of 1.30 J/m² where at most 0.45 was allowed, on 4 independent changes where 8 were needed", "least_change_taken_as_resolved": "1.5 J/m²"}}}, "work_of_adhesion_J_per_m2": 3.69, "work_to_part_J_per_m2": 3.69, "work_to_part_before_sides_relax_J_per_m2": 4.86, "work_to_part_by_PET_MAD_J_per_m2": 3.08, "given_back_as_sides_relax_J_per_m2": {"film": 0.32, "ceramic": 0.85}, "contact_angle_degrees": 89, "metal_surface_energy_J_per_m2": 3.64, "ceramic_surface_energy_mean_of_both_faces_J_per_m2": 2.1, "first_layer_above_highest_ceramic_atom_angstrom": 1.53, "first_layer_to_nearest_ceramic_atom": {"Os–C": {"least_angstrom": 2.09, "mean_angstrom": 2.24, "film_atoms": 15, "film_atoms_near_the_least": 14, "near_means_within_angstrom": 0.35}, "Os–Ti": {"least_angstrom": 2.5, "mean_angstrom": 2.65, "film_atoms": 15, "film_atoms_near_the_least": 14, "near_means_within_angstrom": 0.35}}, "in_the_top_angstrom_of_a_cell_of_the_bare_face": "1 C and 1 Ti", "area_angstrom2": 93.3, "film_principal_strains": [0.0009, -0.0369], "angle_as_laid_between_film_shortest_in_plane_bond_and_face_shortest_repeat_degrees": 4.4, "k_mesh": [3, 3, 1], "structure_relaxed_by_PET_MAD": {"cell_angstrom": [[3.055, 9.166, 0.0], [-9.166, 3.055, 0.0], [0.0, 0.0, 26.257]], "elements": ["C", "C", "C", "C", "C", "C", "C", "C", "C", "C", "Ti", "Ti", "Ti", "Ti", "Ti", "Ti", "Ti", "Ti", "Ti", "Ti", "C", "C", "C", "C", "C", "C", "C", "C", "C", "C", "Ti", "Ti", "Ti", "Ti", "Ti", "Ti", "Ti", "Ti", "Ti", "Ti", "C", "C", "C", "C", "C", "C", "C", "C", "C", "C", "Ti", "Ti", "Ti", "Ti", "Ti", "Ti", "Ti", "Ti", "Ti", "Ti", "C", "C", "C", "C", "C", "C", "C", "C", "C", "C", "Ti", "Ti", "Ti", "Ti", "Ti", "Ti", "Ti", "Ti", "Ti", "Ti", "Os", "Os", "Os", "Os", "Os", "Os", "Os", "Os", "Os", "Os", "Os", "Os", "Os", "Os", "Os", "Os", "Os", "Os", "Os", "Os", "Os", "Os", "Os", "Os", "Os", "Os", "Os", "Os", "Os", "Os", "Os", "Os", "Os", "Os", "Os", "Os", "Os", "Os", "Os", "Os", "Os", "Os", "Os", "Os", "Os", "Os", "Os", "Os", "Os", "Os", "Os", "Os", "Os", "Os", "Os", "Os", "Os", "Os", "Os", "Os"], "positions_angstrom": [[-4.583, 4.582, 5.5], [-4.583, 7.637, 5.5], [-4.583, 10.692, 5.5], [-1.527, 4.582, 5.5], [-1.527, 7.637, 5.5], [-1.527, 10.692, 5.5], [-7.638, 4.582, 5.5], [-7.638, 7.637, 5.5], [1.528, 7.637, 5.5], [-1.527, 1.527, 5.5], [-6.11, 3.055, 5.599], [-6.11, 6.11, 5.599], [-6.11, 9.166, 5.599], [-3.055, 3.055, 5.599], [-3.055, 6.11, 5.599], [-3.055, 9.166, 5.599], [-6.11, 12.221, 5.599], [0.0, 3.055, 5.599], [0.0, 6.11, 5.599], [0.0, 9.166, 5.599], [-6.111, 3.055, 7.687], [-6.111, 6.111, 7.687], [-6.111, 9.166, 7.687], [-3.055, 3.055, 7.687], [-3.055, 6.111, 7.687], [-3.055, 9.166, 7.687], [0.0, 0.0, 7.687], [0.0, 3.055, 7.687], [0.0, 6.111, 7.687], [0.0, 9.166, 7.687], [-4.583, 4.583, 7.687], [-4.583, 7.638, 7.687], [-4.583, 10.694, 7.687], [-1.528, 4.583, 7.687], [-1.528, 7.638, 7.687], [-4.583, 1.528, 7.687], [-7.638, 4.583, 7.687], [1.528, 4.583, 7.687], [1.528, 7.638, 7.687], [-1.528, 1.528, 7.687], [-4.57, 4.582, 9.893], [-4.583, 7.625, 9.864], [-4.58, 10.688, 9.812], [-1.522, 4.577, 9.898], [-1.526, 7.617, 9.85], [-4.567, 1.549, 9.834], [-7.645, 4.601, 9.872], [1.51, 4.577, 9.895], [1.518, 7.617, 9.825], [-1.524, 1.555, 9.837], [-6.106, 3.055, 9.849], [-6.119, 6.113, 9.865], [-6.108, 9.167, 9.838], [-3.044, 3.062, 9.758], [-3.06, 6.112, 9.845], [-3.055, 9.167, 9.832], [0.008, 0.001, 9.816], [0.001, 3.057, 9.761], [-0.003, 6.109, 9.777], [-0.003, 9.168, 9.813], [-6.16, 3.019, 12.068], [-6.112, 6.114, 12.278], [-6.079, 9.197, 12.103], [-2.98, 3.078, 12.693], [-3.06, 6.117, 12.371], [-2.993, 9.198, 12.01], [-0.042, -0.02, 11.976], [-0.055, 2.958, 12.75], [-0.01, 6.107, 12.573], [0.012, 9.172, 11.96], [-4.606, 4.572, 11.964], [-4.608, 7.708, 11.955], [-4.578, 10.685, 11.882], [-1.511, 4.634, 11.956], [-1.535, 7.734, 11.912], [-1.542, 10.671, 11.908], [-7.611, 4.48, 11.966], [-7.588, 7.701, 11.968], [1.549, 7.67, 11.881], [-1.527, 1.407, 11.883], [-5.278, 9.574, 14.21], [-6.384, 12.053, 14.072], [-9.097, 12.232, 14.051], [-11.79, 12.424, 14.12], [-5.056, 14.338, 14.38], [-7.67, 14.56, 14.213], [-10.305, 14.701, 14.305], [-3.73, 11.86, 14.178], [-3.477, 16.434, 14.254], [-6.169, 16.742, 14.155], [-8.953, 16.931, 14.126], [-2.431, 14.112, 14.336], [-4.822, 18.956, 14.28], [-7.401, 19.098, 14.294], [-10.01, 19.285, 14.325], [-3.842, 10.275, 16.342], [-5.068, 12.692, 16.375], [-7.712, 12.922, 16.308], [-10.359, 13.105, 16.353], [-3.65, 14.981, 16.469], [-6.315, 15.192, 16.457], [-8.938, 15.378, 16.435], [-11.596, 15.567, 16.418], [-2.197, 17.208, 16.415], [-4.844, 17.393, 16.421], [-7.511, 17.584, 16.43], [-10.157, 17.796, 16.442], [-6.481, 10.497, 16.378], [-9.129, 10.702, 16.371], [-8.716, 20.068, 16.406], [-5.209, 9.594, 18.601], [-6.431, 12.038, 18.601], [-9.079, 12.242, 18.601], [-11.727, 12.446, 18.601], [-5.005, 14.279, 18.601], [-7.653, 14.482, 18.601], [-10.301, 14.686, 18.601], [-3.783, 11.835, 18.601], [-3.58, 16.519, 18.601], [-6.228, 16.723, 18.601], [-8.876, 16.927, 18.601], [-2.358, 14.075, 18.601], [-4.802, 18.964, 18.601], [-7.45, 19.167, 18.601], [-10.098, 19.371, 18.601], [-3.851, 10.273, 20.757], [-5.073, 12.717, 20.757], [-7.721, 12.921, 20.757], [-10.369, 13.125, 20.757], [-3.648, 14.958, 20.757], [-6.295, 15.162, 20.757], [-8.943, 15.365, 20.757], [-11.591, 15.569, 20.757], [-2.222, 17.198, 20.757], [-4.87, 17.402, 20.757], [-7.518, 17.606, 20.757], [-10.166, 17.809, 20.757], [-6.499, 10.477, 20.757], [-9.147, 10.68, 20.757], [-8.74, 20.05, 20.757]]}, "structure_relaxed_by_DFT": {"cell_angstrom": [[3.055, 9.166, 0.0], [-9.166, 3.055, 0.0], [0.0, 0.0, 26.257]], "elements": ["C", "C", "C", "C", "C", "C", "C", "C", "C", "C", "Ti", "Ti", "Ti", "Ti", "Ti", "Ti", "Ti", "Ti", "Ti", "Ti", "C", "C", "C", "C", "C", "C", "C", "C", "C", "C", "Ti", "Ti", "Ti", "Ti", "Ti", "Ti", "Ti", "Ti", "Ti", "Ti", "C", "C", "C", "C", "C", "C", "C", "C", "C", "C", "Ti", "Ti", "Ti", "Ti", "Ti", "Ti", "Ti", "Ti", "Ti", "Ti", "C", "C", "C", "C", "C", "C", "C", "C", "C", "C", "Ti", "Ti", "Ti", "Ti", "Ti", "Ti", "Ti", "Ti", "Ti", "Ti", "Os", "Os", "Os", "Os", "Os", "Os", "Os", "Os", "Os", "Os", "Os", "Os", "Os", "Os", "Os", "Os", "Os", "Os", "Os", "Os", "Os", "Os", "Os", "Os", "Os", "Os", "Os", "Os", "Os", "Os", "Os", "Os", "Os", "Os", "Os", "Os", "Os", "Os", "Os", "Os", "Os", "Os", "Os", "Os", "Os", "Os", "Os", "Os", "Os", "Os", "Os", "Os", "Os", "Os", "Os", "Os", "Os", "Os", "Os", "Os"], "positions_angstrom": [[-4.583, 4.582, 5.5], [-4.583, 7.637, 5.5], [-4.583, 10.692, 5.5], [-1.527, 4.582, 5.5], [-1.527, 7.637, 5.5], [-1.527, 10.692, 5.5], [-7.638, 4.582, 5.5], [-7.638, 7.637, 5.5], [1.528, 7.637, 5.5], [-1.527, 1.527, 5.5], [-6.11, 3.055, 5.599], [-6.11, 6.11, 5.599], [-6.11, 9.166, 5.599], [-3.055, 3.055, 5.599], [-3.055, 6.11, 5.599], [-3.055, 9.166, 5.599], [-6.11, 12.221, 5.599], [0.0, 3.055, 5.599], [0.0, 6.11, 5.599], [0.0, 9.166, 5.599], [-6.111, 3.055, 7.687], [-6.111, 6.111, 7.687], [-6.111, 9.166, 7.687], [-3.055, 3.055, 7.687], [-3.055, 6.111, 7.687], [-3.055, 9.166, 7.687], [0.0, 0.0, 7.687], [0.0, 3.055, 7.687], [0.0, 6.111, 7.687], [0.0, 9.166, 7.687], [-4.583, 4.583, 7.687], [-4.583, 7.638, 7.687], [-4.583, 10.694, 7.687], [-1.528, 4.583, 7.687], [-1.528, 7.638, 7.687], [-4.583, 1.528, 7.687], [-7.638, 4.583, 7.687], [1.528, 4.583, 7.687], [1.528, 7.638, 7.687], [-1.528, 1.528, 7.687], [-4.573, 4.584, 9.872], [-4.583, 7.629, 9.846], [-4.582, 10.689, 9.802], [-1.522, 4.578, 9.881], [-1.529, 7.622, 9.839], [-4.57, 1.55, 9.824], [-7.644, 4.6, 9.854], [1.512, 4.58, 9.875], [1.519, 7.62, 9.817], [-1.523, 1.551, 9.828], [-6.097, 3.055, 9.828], [-6.12, 6.111, 9.848], [-6.113, 9.165, 9.816], [-3.044, 3.061, 9.762], [-3.057, 6.106, 9.836], [-3.061, 9.166, 9.817], [0.009, 0.002, 9.814], [-0.002, 3.057, 9.766], [-0.002, 6.105, 9.775], [-0.005, 9.165, 9.82], [-6.175, 3.018, 12.045], [-6.119, 6.12, 12.242], [-6.066, 9.199, 12.08], [-3.011, 3.082, 12.65], [-3.072, 6.129, 12.323], [-2.996, 9.205, 12.002], [-0.05, -0.028, 11.979], [-0.047, 2.975, 12.699], [-0.002, 6.122, 12.55], [0.011, 9.17, 11.968], [-4.605, 4.571, 11.965], [-4.607, 7.706, 11.934], [-4.58, 10.684, 11.874], [-1.516, 4.619, 11.967], [-1.556, 7.73, 11.92], [-1.552, 10.67, 11.91], [-7.601, 4.484, 11.955], [-7.592, 7.688, 11.962], [1.55, 7.664, 11.892], [-1.521, 1.406, 11.899], [-5.28, 9.586, 14.229], [-6.396, 12.067, 14.085], [-9.104, 12.244, 14.056], [-11.798, 12.437, 14.134], [-5.064, 14.353, 14.36], [-7.684, 14.596, 14.205], [-10.319, 14.722, 14.303], [-3.742, 11.878, 14.186], [-3.495, 16.462, 14.266], [-6.179, 16.753, 14.158], [-8.972, 16.952, 14.121], [-2.441, 14.144, 14.334], [-4.83, 18.956, 14.299], [-7.412, 19.108, 14.304], [-10.024, 19.302, 14.327], [-3.853, 10.302, 16.358], [-5.08, 12.728, 16.384], [-7.726, 12.957, 16.323], [-10.372, 13.137, 16.37], [-3.667, 15.0, 16.46], [-6.32, 15.207, 16.45], [-8.95, 15.391, 16.43], [-11.601, 15.588, 16.41], [-2.208, 17.229, 16.423], [-4.861, 17.424, 16.436], [-7.521, 17.613, 16.442], [-10.165, 17.828, 16.453], [-6.49, 10.517, 16.372], [-9.137, 10.722, 16.366], [-8.727, 20.084, 16.401], [-5.224, 9.617, 18.567], [-6.446, 12.061, 18.567], [-9.094, 12.265, 18.567], [-11.742, 12.469, 18.567], [-5.021, 14.302, 18.567], [-7.669, 14.506, 18.567], [-10.317, 14.709, 18.567], [-3.799, 11.858, 18.567], [-3.595, 16.542, 18.567], [-6.243, 16.746, 18.567], [-8.891, 16.95, 18.567], [-2.373, 14.098, 18.567], [-4.817, 18.987, 18.567], [-7.465, 19.19, 18.567], [-10.113, 19.394, 18.567], [-3.866, 10.296, 20.722], [-5.089, 12.74, 20.722], [-7.736, 12.944, 20.722], [-10.384, 13.148, 20.722], [-3.663, 14.981, 20.722], [-6.311, 15.184, 20.722], [-8.959, 15.388, 20.722], [-11.607, 15.592, 20.722], [-2.237, 17.221, 20.722], [-4.885, 17.425, 20.722], [-7.533, 17.629, 20.722], [-10.181, 17.832, 20.722], [-6.514, 10.5, 20.722], [-9.162, 10.703, 20.722], [-8.755, 20.073, 20.722]]}, "notes_on_the_results": {"warnings": ["The ceramic's top, from which the height is taken, is at its highest C, and 0.67 Å above the bare face's. Of the atoms in its outer 1 Å, 5 of 10 C have risen by 0.22 to 0.67 Å. The rest have kept their heights within 0.1 Å."]}, "run_times": ["search of a film's placings with PET-MAD (140 atoms): 186 s on 16 vCPUs (AMD EPYC).", "r²SCAN+rVV10 relaxation of a slab, 5 runs (60 to 140 atoms): 68 to 531 s each on 16 vCPUs (AMD EPYC, Intel Xeon)."]}